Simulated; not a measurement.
{"formula": "Li3MnV(PO4)3", "space_group": "P-1", "property": "electric field gradients and quadrupole couplings", "method": {"name": "r²SCAN+U (U = 1.7 eV on Mn and 1 eV on V)", "program": "dft", "known_error": "In our tests on 74 crystals, none a known magnet or with a U, 83 quadrupole couplings lay typically 10% from the measured ones, but small ones can be far off, and in four salts with nearly degenerate d orbitals Fe's Mössbauer splittings were mostly 1.6 to 3 times too large."}, "notes": ["The gradients are for atoms at rest. Vzz is the tensor's principal value of largest size. A coupling is the size of eQVzz/h, for the isotope's tabulated quadrupole moment Q (Stone, IAEA, INDC(NDS)-0833, 2021). A site's number counts its element's sites in the structure's order.", "The gradients are those of the magnetic state, whose order, uneven filling of the orbitals or slight distortion can give a site a gradient or an asymmetry that the structure's symmetry forbids. Where it makes a site's atoms differ, the largest is given. An NQR line leaves out the hyperfine field of that order, which would split it.", "The remaining notes are on the crystal's structure and ground state.", "In our tests on oxides, the gap in r²SCAN with a U missed measured ones by 0.5 eV on average, and was about as often too wide as too narrow.", "r²SCAN+U can choose the wrong magnetic order, or give one to a crystal that really has none.", "With a U, an order of the d orbitals can distort a crystal far more than it really does."], "caution": "Some of these results are doubtful; see the notes after them.", "values": {"sites": {"Li1": {"Vzz_1e21_V_per_m2": 0.101, "asymmetry": 0.54, "isotope": "7Li", "quadrupole_coupling_size_MHz": 0.098, "highest_NQR_line_MHz": 0.051}, "Li2": {"Vzz_1e21_V_per_m2": -0.091, "asymmetry": 0.95, "isotope": "7Li", "quadrupole_coupling_size_MHz": 0.088, "highest_NQR_line_MHz": 0.05}, "Li3": {"Vzz_1e21_V_per_m2": 0.103, "asymmetry": 0.44, "isotope": "7Li", "quadrupole_coupling_size_MHz": 0.099, "highest_NQR_line_MHz": 0.051}, "Mn": {"Vzz_1e21_V_per_m2": 1.85, "asymmetry": 0.26, "isotope": "55Mn", "quadrupole_coupling_size_MHz": 14.7, "highest_NQR_line_MHz": 4.36}, "V": {"Vzz_1e21_V_per_m2": 7.56, "asymmetry": 0.14, "Vzz_axis": "towards a neighbouring O", "isotope": "51V", "quadrupole_coupling_size_MHz": 9.51, "highest_NQR_line_MHz": 2.03}, "P1": {"Vzz_1e21_V_per_m2": 2.62, "asymmetry": 0.75}, "P2": {"Vzz_1e21_V_per_m2": -1.76, "asymmetry": 0.36}, "P3": {"Vzz_1e21_V_per_m2": 1.99, "asymmetry": 0.99}, "O1": {"Vzz_1e21_V_per_m2": 9.62, "asymmetry": 0.59, "isotope": "17O", "quadrupole_coupling_size_MHz": 5.95, "highest_NQR_line_MHz": 1.69}, "O2": {"Vzz_1e21_V_per_m2": 9.04, "asymmetry": 0.29, "isotope": "17O", "quadrupole_coupling_size_MHz": 5.6, "highest_NQR_line_MHz": 1.65}, "O3": {"Vzz_1e21_V_per_m2": 9.26, "asymmetry": 0.42, "isotope": "17O", "quadrupole_coupling_size_MHz": 5.73, "highest_NQR_line_MHz": 1.67}, "O4": {"Vzz_1e21_V_per_m2": 9.65, "asymmetry": 0.13, "isotope": "17O", "quadrupole_coupling_size_MHz": 5.97, "highest_NQR_line_MHz": 1.79}, "O5": {"Vzz_1e21_V_per_m2": 8.25, "asymmetry": 0.18, "isotope": "17O", "quadrupole_coupling_size_MHz": 5.11, "highest_NQR_line_MHz": 1.52}, "O6": {"Vzz_1e21_V_per_m2": 8.31, "asymmetry": 0.21, "isotope": "17O", "quadrupole_coupling_size_MHz": 5.15, "highest_NQR_line_MHz": 1.53}, "O7": {"Vzz_1e21_V_per_m2": 9.06, "asymmetry": 0.37, "isotope": "17O", "quadrupole_coupling_size_MHz": 5.61, "highest_NQR_line_MHz": 1.64}, "O8": {"Vzz_1e21_V_per_m2": 9.14, "asymmetry": 0.37, "isotope": "17O", "quadrupole_coupling_size_MHz": 5.66, "highest_NQR_line_MHz": 1.65}, "O9": {"Vzz_1e21_V_per_m2": 8.22, "asymmetry": 0.09, "isotope": "17O", "quadrupole_coupling_size_MHz": 5.09, "highest_NQR_line_MHz": 1.52}, "O10": {"Vzz_1e21_V_per_m2": 9.35, "asymmetry": 0.43, "isotope": "17O", "quadrupole_coupling_size_MHz": 5.79, "highest_NQR_line_MHz": 1.68}, "O11": {"Vzz_1e21_V_per_m2": 10.5, "asymmetry": 0.41, "isotope": "17O", "quadrupole_coupling_size_MHz": 6.53, "highest_NQR_line_MHz": 1.9}, "O12": {"Vzz_1e21_V_per_m2": 10.7, "asymmetry": 0.23, "isotope": "17O", "quadrupole_coupling_size_MHz": 6.65, "highest_NQR_line_MHz": 1.97}}}, "structure": {"cell": {"a": 8.399, "b": 8.426, "c": 8.848, "alpha": 90.5, "beta": 117.56, "gamma": 119.82}, "sites": [["Li", "2i", 0.0665, 0.2266, 0.1502], ["Li", "2i", 0.1886, 0.4157, 0.8531], ["Li", "2i", 0.4159, 0.835, 0.1472], ["Mn", "2i", 0.2955, 0.1474, 0.9441], ["V", "2i", 0.2971, 0.6511, 0.4468], ["P", "2i", 0.2038, 0.7393, 0.7506], ["P", "2i", 0.2146, 0.9534, 0.2494], ["P", "2i", 0.4876, 0.5331, 0.2515], ["O", "2i", 0.0291, 0.3789, 0.2878], ["O", "2i", 0.0524, 0.003, 0.2142], ["O", "2i", 0.1379, 0.7545, 0.284], ["O", "2i", 0.1935, 0.6636, 0.5834], ["O", "2i", 0.2302, 0.9316, 0.0833], ["O", "2i", 0.2861, 0.3537, 0.0878], ["O", "2i", 0.2971, 0.9522, 0.787], ["O", "2i", 0.3409, 0.3407, 0.7893], ["O", "2i", 0.3454, 0.6981, 0.9096], ["O", "2i", 0.3994, 0.6445, 0.2898], ["O", "2i", 0.421, 0.5284, 0.5861], ["O", "2i", 0.4423, 0.1044, 0.4094]], "relaxed_in": "r²SCAN+U (U = 1.7 eV on Mn and 1 eV on V)", "starting_structure": "a calculated one from the Materials Project"}, "ground_state": {"method": "r²SCAN+U", "program": "dft", "energy_above_hull_meV_per_atom": 26, "magnetic_order": "antiferromagnetic", "kind_of_order_is_decided_in_this_method": false}, "notes_on_the_results": {"notes": ["By Löwdin's projections, V's d orbitals hold 3.05 electrons, and dxy + dx²−y² − (dxz + dyz)/2 − dz² is +0.60, with z along the axis of Vzz. These counts move charge from anions to cations, so they compare only between sites with like neighbours, and to about 0.03 electron. A positive imbalance makes Vzz more positive, but uneven p orbitals, which aren't counted, often outweigh it.", "Where the asymmetry is near 1, Vzz's sign and axis say little.", "The remaining notes are on the crystal's structure and ground state.", "The crystal's relaxation began in space group R-3 with 40 atoms in the primitive cell, and didn't keep that symmetry.", "The magnetic order is undecided, since the lowest states are too close to rank with confidence.", "The gap depends on the order: in r²SCAN+U and on the same k-points, another state, with a net moment of 6.0 μB per formula unit, has a gap that is 0.13 eV narrower.", "The electrons with a U may settle in several states, and this is the lowest that a search found in this cell."]}, "run_times": {"this_property": ["r²SCAN+U single point with electric field gradients (80 atoms, 45 k-points, spin-polarised): 3.0 min on 16 vCPUs (Intel Xeon).", "r²SCAN+U single point (80 atoms, 45 k-points, spin-polarised): 4.8 min on 16 vCPUs (Intel Xeon).", "Together these used 2.1 vCPU-hours."]}}